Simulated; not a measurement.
{"formula": "CaBi6O4(PO4)4", "space_group": "P-1", "property": "infrared spectrum", "method": {"name": "r²SCAN, from the harmonic vibrations at Γ and the Born charges", "program": "dft", "known_error": "In our tests of r²SCAN on 200 measured infrared and Raman lines of 41 crystals, half of the frequencies were within 1.6% and nine in ten within 7%, soft ones worst, but no intensity was compared with a measurement."}, "notes": ["By symmetry, the optical modes are 45Ag, seen in Raman spectra alone; and 45Au, seen in infrared spectra alone.", "Only a few kinds of bond are examined in naming a mode's motion, so it may also stretch others.", "The lines are at their harmonic, transverse frequencies. Stability away from Γ wasn't calculated. Intensities are areas, averaged over directions and for a mole of the formula as it's written. A relative one has the largest as 100, and is null where symmetry forbids the line. Only the main shares of the kinetic energy are given.", "The values leave out spin–orbit coupling.", "The remaining notes are on the crystal's structure and ground state.", "With spin–orbit coupling a gap in r²SCAN is usually too narrow, so it needn't be nearer the real one than the gap without."], "structure": {"cell": {"a": 6.913, "b": 7.587, "c": 9.232, "alpha": 107.04, "beta": 93.77, "gamma": 112.47}, "sites": [["Ca", "1a", 0, 0, 0], ["Bi", "2i", 0.1895, 0.6973, 0.6748], ["Bi", "2i", 0.3372, 0.1327, 0.5123], ["Bi", "2i", 0.4315, 0.788, 0.0823], ["P", "2i", 0.0513, 0.2665, 0.7621], ["P", "2i", 0.3391, 0.3893, 0.2522], ["O", "2i", 0.0542, 0.7967, 0.4095], ["O", "2i", 0.1104, 0.8298, 0.146], ["O", "2i", 0.1205, 0.2432, 0.2692], ["O", "2i", 0.1491, 0.5008, 0.834], ["O", "2i", 0.225, 0.1846, 0.7603], ["O", "2i", 0.3192, 0.9079, 0.9015], ["O", "2i", 0.3446, 0.3136, 0.0794], ["O", "2i", 0.3589, 0.6086, 0.3078], ["O", "2i", 0.4472, 0.9713, 0.6349], ["O", "2i", 0.4798, 0.6212, 0.6483]], "relaxed_in": "r²SCAN", "starting_structure": "a measured one from the Crystallography Open Database"}, "values": {"infrared_active_lines": 45, "strongest_line_cm-1": 978, "its_intensity_km_per_mol": 4551, "total_intensity_km_per_mol": 31076, "highest_polar_longitudinal_frequency_cm-1": 1119, "lines": [{"frequency_cm-1": 44, "symmetry": "Ag", "relative_intensity": null, "raman_active": true, "kinetic_energy": "Bi 96%"}, {"frequency_cm-1": 62, "symmetry": "Au", "relative_intensity": 4, "raman_active": false, "kinetic_energy": "Bi 83%"}, {"frequency_cm-1": 63, "symmetry": "Ag", "relative_intensity": null, "raman_active": true, "kinetic_energy": "Bi 86%"}, {"frequency_cm-1": 69, "symmetry": "Au", "relative_intensity": 0, "raman_active": false, "kinetic_energy": "Bi 93%"}, {"frequency_cm-1": 71, "symmetry": "Ag", "relative_intensity": null, "raman_active": true, "kinetic_energy": "Bi 91%"}, {"frequency_cm-1": 77, "symmetry": "Au", "relative_intensity": 23, "raman_active": false, "kinetic_energy": "O 40%, Bi 38%, Ca 16%"}, {"frequency_cm-1": 79, "symmetry": "Au", "relative_intensity": 9, "raman_active": false, "kinetic_energy": "Bi 43%, Ca 30%, O 24%"}, {"frequency_cm-1": 82, "symmetry": "Ag", "relative_intensity": null, "raman_active": true, "kinetic_energy": "Bi 90%"}, {"frequency_cm-1": 83, "symmetry": "Au", "relative_intensity": 3, "raman_active": false, "kinetic_energy": "Bi 89%"}, {"frequency_cm-1": 89, "symmetry": "Ag", "relative_intensity": null, "raman_active": true, "kinetic_energy": "Bi 91%"}, {"frequency_cm-1": 97, "symmetry": "Ag", "relative_intensity": null, "raman_active": true, "kinetic_energy": "Bi 93%"}, {"frequency_cm-1": 99, "symmetry": "Au", "relative_intensity": 4, "raman_active": false, "kinetic_energy": "Bi 51%, O 33%"}, {"frequency_cm-1": 101, "symmetry": "Ag", "relative_intensity": null, "raman_active": true, "kinetic_energy": "Bi 86%"}, {"frequency_cm-1": 112, "symmetry": "Au", "relative_intensity": 18, "raman_active": false, "kinetic_energy": "O 50%, Bi 28%"}, {"frequency_cm-1": 121, "symmetry": "Au", "relative_intensity": 12, "raman_active": false, "kinetic_energy": "O 48%, Bi 36%"}, {"frequency_cm-1": 123, "symmetry": "Ag", "relative_intensity": null, "raman_active": true, "kinetic_energy": "O 79%"}, {"frequency_cm-1": 126, "symmetry": "Au", "relative_intensity": 5, "raman_active": false, "kinetic_energy": "Bi 59%, O 25%"}, {"frequency_cm-1": 130, "symmetry": "Ag", "relative_intensity": null, "raman_active": true, "kinetic_energy": "O 73%, P 20%", "motion": "shifts PO₄ groups"}, {"frequency_cm-1": 131, "symmetry": "Au", "relative_intensity": 8, "raman_active": false, "kinetic_energy": "O 50%, Bi 33%"}, {"frequency_cm-1": 139, "symmetry": "Ag", "relative_intensity": null, "raman_active": true, "kinetic_energy": "O 54%, Bi 36%"}, {"frequency_cm-1": 144, "symmetry": "Ag", "relative_intensity": null, "raman_active": true, "kinetic_energy": "O 52%, Bi 31%, P 17%", "motion": "shifts PO₄ groups"}, {"frequency_cm-1": 144, "symmetry": "Au", "relative_intensity": 7, "raman_active": false, "kinetic_energy": "O 61%, Bi 16%"}, {"frequency_cm-1": 149, "symmetry": "Ag", "relative_intensity": null, "raman_active": true, "kinetic_energy": "Bi 71%, O 26%"}, {"frequency_cm-1": 151, "symmetry": "Au", "relative_intensity": 8, "raman_active": false, "kinetic_energy": "O 55%, Bi 27%"}, {"frequency_cm-1": 160, "symmetry": "Ag", "relative_intensity": null, "raman_active": true, "kinetic_energy": "O 72%"}, {"frequency_cm-1": 163, "symmetry": "Au", "relative_intensity": 9, "raman_active": false, "kinetic_energy": "O 53%, Bi 21%, P 17%"}, {"frequency_cm-1": 165, "symmetry": "Ag", "relative_intensity": null, "raman_active": true, "kinetic_energy": "O 48%, Bi 42%"}, {"frequency_cm-1": 174, "symmetry": "Au", "relative_intensity": 6, "raman_active": false, "kinetic_energy": "O 77%", "motion": "turns PO₄ groups"}, {"frequency_cm-1": 178, "symmetry": "Ag", "relative_intensity": null, "raman_active": true, "kinetic_energy": "O 75%"}, {"frequency_cm-1": 186, "symmetry": "Au", "relative_intensity": 11, "raman_active": false, "kinetic_energy": "O 71%, P 18%", "motion": "shifts PO₄ groups"}, {"frequency_cm-1": 186, "symmetry": "Ag", "relative_intensity": null, "raman_active": true, "kinetic_energy": "O 83%"}, {"frequency_cm-1": 196, "symmetry": "Au", "relative_intensity": 4, "raman_active": false, "kinetic_energy": "O 77%, Ca 17%", "motion": "turns PO₄ groups"}, {"frequency_cm-1": 197, "symmetry": "Ag", "relative_intensity": null, "raman_active": true, "kinetic_energy": "O 77%, P 18%"}, {"frequency_cm-1": 200, "symmetry": "Ag", "relative_intensity": null, "raman_active": true, "kinetic_energy": "O 75%, P 15%"}, {"frequency_cm-1": 211, "symmetry": "Au", "relative_intensity": 8, "raman_active": false, "kinetic_energy": "O 70%"}, {"frequency_cm-1": 221, "symmetry": "Au", "relative_intensity": 11, "raman_active": false, "kinetic_energy": "Ca 48%, O 45%"}, {"frequency_cm-1": 222, "symmetry": "Ag", "relative_intensity": null, "raman_active": true, "kinetic_energy": "O 82%", "motion": "turns PO₄ groups"}, {"frequency_cm-1": 243, "symmetry": "Au", "relative_intensity": 1, "raman_active": false, "kinetic_energy": "O 70%, Ca 21%", "motion": "turns PO₄ groups"}, {"frequency_cm-1": 254, "symmetry": "Au", "relative_intensity": 6, "raman_active": false, "kinetic_energy": "O 65%, Ca 26%"}, {"frequency_cm-1": 254, "symmetry": "Ag", "relative_intensity": null, "raman_active": true, "kinetic_energy": "O 94%", "motion": "turns PO₄ groups"}, {"frequency_cm-1": 267, "symmetry": "Ag", "relative_intensity": null, "raman_active": true, "kinetic_energy": "O 89%", "motion": "turns PO₄ groups"}, {"frequency_cm-1": 277, "symmetry": "Au", "relative_intensity": 2, "raman_active": false, "kinetic_energy": "O 69%, Ca 22%"}, {"frequency_cm-1": 296, "symmetry": "Au", "relative_intensity": 9, "raman_active": false, "kinetic_energy": "O 86%"}, {"frequency_cm-1": 305, "symmetry": "Ag", "relative_intensity": null, "raman_active": true, "kinetic_energy": "O 92%"}, {"frequency_cm-1": 315, "symmetry": "Au", "relative_intensity": 18, "raman_active": false, "kinetic_energy": "O 90%"}, {"frequency_cm-1": 334, "symmetry": "Ag", "relative_intensity": null, "raman_active": true, "kinetic_energy": "O 92%"}, {"frequency_cm-1": 349, "symmetry": "Au", "relative_intensity": 19, "raman_active": false, "kinetic_energy": "O 98%", "motion": "stretches Bi–O"}, {"frequency_cm-1": 376, "symmetry": "Au", "relative_intensity": 0, "raman_active": false, "kinetic_energy": "O 99%", "motion": "bends PO₄ groups"}, {"frequency_cm-1": 387, "symmetry": "Ag", "relative_intensity": null, "raman_active": true, "kinetic_energy": "O 100%", "motion": "bends PO₄ groups"}, {"frequency_cm-1": 391, "symmetry": "Ag", "relative_intensity": null, "raman_active": true, "kinetic_energy": "O 98%", "motion": "bends PO₄ groups"}, {"frequency_cm-1": 397, "symmetry": "Au", "relative_intensity": 12, "raman_active": false, "kinetic_energy": "O 97%", "motion": "bends PO₄ groups"}, {"frequency_cm-1": 402, "symmetry": "Ag", "relative_intensity": null, "raman_active": true, "kinetic_energy": "O 98%", "motion": "stretches Bi–O"}, {"frequency_cm-1": 427, "symmetry": "Au", "relative_intensity": 6, "raman_active": false, "kinetic_energy": "O 97%", "motion": "bends PO₄ groups"}, {"frequency_cm-1": 431, "symmetry": "Ag", "relative_intensity": null, "raman_active": true, "kinetic_energy": "O 99%", "motion": "stretches Bi–O"}, {"frequency_cm-1": 441, "symmetry": "Ag", "relative_intensity": null, "raman_active": true, "kinetic_energy": "O 96%", "motion": "bends PO₄ groups"}, {"frequency_cm-1": 444, "symmetry": "Au", "relative_intensity": 2, "raman_active": false, "kinetic_energy": "O 98%", "motion": "bends PO₄ groups"}, {"frequency_cm-1": 465, "symmetry": "Au", "relative_intensity": 22, "raman_active": false, "kinetic_energy": "O 97%", "motion": "stretches Bi–O"}, {"frequency_cm-1": 468, "symmetry": "Ag", "relative_intensity": null, "raman_active": true, "kinetic_energy": "O 98%", "motion": "bends PO₄ groups"}, {"frequency_cm-1": 496, "symmetry": "Au", "relative_intensity": 15, "raman_active": false, "kinetic_energy": "O 94%", "motion": "stretches Bi–O"}, {"frequency_cm-1": 506, "symmetry": "Ag", "relative_intensity": null, "raman_active": true, "kinetic_energy": "O 97%", "motion": "stretches Bi–O"}, {"frequency_cm-1": 522, "symmetry": "Au", "relative_intensity": 20, "raman_active": false, "kinetic_energy": "O 95%", "motion": "stretches Bi–O"}, {"frequency_cm-1": 527, "symmetry": "Au", "relative_intensity": 16, "raman_active": false, "kinetic_energy": "O 72%, P 27%", "motion": "bends PO₄ groups"}, {"frequency_cm-1": 529, "symmetry": "Ag", "relative_intensity": null, "raman_active": true, "kinetic_energy": "O 72%, P 27%", "motion": "bends PO₄ groups"}, {"frequency_cm-1": 550, "symmetry": "Ag", "relative_intensity": null, "raman_active": true, "kinetic_energy": "O 78%, P 22%", "motion": "bends PO₄ groups"}, {"frequency_cm-1": 551, "symmetry": "Ag", "relative_intensity": null, "raman_active": true, "kinetic_energy": "O 75%, P 25%", "motion": "bends PO₄ groups"}, {"frequency_cm-1": 553, "symmetry": "Au", "relative_intensity": 11, "raman_active": false, "kinetic_energy": "O 73%, P 27%", "motion": "bends PO₄ groups"}, {"frequency_cm-1": 553, "symmetry": "Au", "relative_intensity": 6, "raman_active": false, "kinetic_energy": "O 77%, P 22%", "motion": "bends PO₄ groups"}, {"frequency_cm-1": 560, "symmetry": "Au", "relative_intensity": 4, "raman_active": false, "kinetic_energy": "O 75%, P 25%", "motion": "bends PO₄ groups"}, {"frequency_cm-1": 572, "symmetry": "Ag", "relative_intensity": null, "raman_active": true, "kinetic_energy": "O 77%, P 23%", "motion": "bends PO₄ groups"}, {"frequency_cm-1": 585, "symmetry": "Au", "relative_intensity": 7, "raman_active": false, "kinetic_energy": "O 75%, P 24%", "motion": "bends PO₄ groups"}, {"frequency_cm-1": 585, "symmetry": "Ag", "relative_intensity": null, "raman_active": true, "kinetic_energy": "O 81%, P 19%", "motion": "bends PO₄ groups"}, {"frequency_cm-1": 592, "symmetry": "Au", "relative_intensity": 4, "raman_active": false, "kinetic_energy": "O 79%, P 20%", "motion": "bends PO₄ groups"}, {"frequency_cm-1": 596, "symmetry": "Ag", "relative_intensity": null, "raman_active": true, "kinetic_energy": "O 85%", "motion": "bends PO₄ groups"}, {"frequency_cm-1": 607, "symmetry": "Ag", "relative_intensity": null, "raman_active": true, "kinetic_energy": "O 91%", "motion": "stretches Bi–O"}, {"frequency_cm-1": 933, "symmetry": "Au", "relative_intensity": 2, "raman_active": false, "kinetic_energy": "O 98%", "motion": "stretches P–O symmetrically"}, {"frequency_cm-1": 934, "symmetry": "Ag", "relative_intensity": null, "raman_active": true, "kinetic_energy": "O 97%", "motion": "stretches P–O symmetrically"}, {"frequency_cm-1": 954, "symmetry": "Au", "relative_intensity": 2, "raman_active": false, "kinetic_energy": "O 97%", "motion": "stretches P–O symmetrically"}, {"frequency_cm-1": 954, "symmetry": "Ag", "relative_intensity": null, "raman_active": true, "kinetic_energy": "O 96%", "motion": "stretches P–O symmetrically"}, {"frequency_cm-1": 964, "symmetry": "Ag", "relative_intensity": null, "raman_active": true, "kinetic_energy": "O 62%, P 38%", "motion": "stretches P–O antisymmetrically"}, {"frequency_cm-1": 969, "symmetry": "Au", "relative_intensity": 16, "raman_active": false, "kinetic_energy": "O 60%, P 40%", "motion": "stretches P–O antisymmetrically"}, {"frequency_cm-1": 977, "symmetry": "Ag", "relative_intensity": null, "raman_active": true, "kinetic_energy": "O 56%, P 44%", "motion": "stretches P–O antisymmetrically"}, {"frequency_cm-1": 978, "symmetry": "Au", "relative_intensity": 100, "raman_active": false, "kinetic_energy": "O 57%, P 43%", "motion": "stretches P–O antisymmetrically"}, {"frequency_cm-1": 988, "symmetry": "Au", "relative_intensity": 71, "raman_active": false, "kinetic_energy": "O 57%, P 43%", "motion": "stretches P–O antisymmetrically"}, {"frequency_cm-1": 989, "symmetry": "Ag", "relative_intensity": null, "raman_active": true, "kinetic_energy": "O 56%, P 43%", "motion": "stretches P–O antisymmetrically"}, {"frequency_cm-1": 1006, "symmetry": "Ag", "relative_intensity": null, "raman_active": true, "kinetic_energy": "O 56%, P 44%", "motion": "stretches P–O antisymmetrically"}, {"frequency_cm-1": 1010, "symmetry": "Au", "relative_intensity": 75, "raman_active": false, "kinetic_energy": "O 58%, P 42%", "motion": "stretches P–O antisymmetrically"}, {"frequency_cm-1": 1013, "symmetry": "Ag", "relative_intensity": null, "raman_active": true, "kinetic_energy": "O 58%, P 42%", "motion": "stretches P–O antisymmetrically"}, {"frequency_cm-1": 1020, "symmetry": "Au", "relative_intensity": 19, "raman_active": false, "kinetic_energy": "O 57%, P 43%", "motion": "stretches P–O antisymmetrically"}, {"frequency_cm-1": 1049, "symmetry": "Au", "relative_intensity": 64, "raman_active": false, "kinetic_energy": "O 57%, P 43%", "motion": "stretches P–O antisymmetrically"}, {"frequency_cm-1": 1062, "symmetry": "Ag", "relative_intensity": null, "raman_active": true, "kinetic_energy": "O 57%, P 43%", "motion": "stretches P–O antisymmetrically"}]}, "ground_state": {"method": "r²SCAN", "program": "dft", "energy_above_hull_meV_per_atom": 0, "magnetic_order": "none"}, "notes_on_the_results": {"notes": ["The Born charges, as means over directions and each element's atoms, are 2.59 for Ca, 4.47 for Bi, 4.06 for P and −2.28 for O. A line's dipole needn't follow from the mean Born charges, since their principal values run from 3.54 to 5.61 for Bi and from −3.75 to −1.09 for O.", "The remaining notes are on the crystal's structure and ground state.", "Without spin–orbit coupling, a wide gap in r²SCAN of an oxide of Bi is typically within about 10% of the measured edge of absorption."]}, "run_times": {"this_property": ["r²SCAN DFPT Γ-point phonons, permittivity and Born charges with their ground state (31 atoms, 24 k-points, further k-points of its own for the field's response): 1.9 min on 16 vCPUs (AMD EPYC)."]}}